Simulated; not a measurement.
{"formula": "YPdAg2", "space_group": "I4/mmm", "property": "orbital make-up of the electronic states", "method": {"name": "r²SCAN, with Löwdin's projections of the states", "program": "our DFT code", "known_error": "In our tests on 61 crystals, our DFT code and VASP agreed within 0.05 eV on a centre and 1 point on a share nine times in ten, but another choice of orbitals often changes a share by 10 to 60% of itself, and typically moves a centre by 0.1 eV, or by 0.3 for an early metal's d and 0.7 for a metal's p."}, "notes": ["Our DFT code projects the states on free atoms' orbitals, made orthogonal by Löwdin's method, and our own script averages over energy, so counts and shares are approximate.", "A shell's centre is the mean energy of the middle 80% of its filled states, over all its element's atoms, and its marks are the means around their 10% and 90% points. Its count includes its share of the bonds, so a formally empty shell has one too.", "Energies are from the Fermi level, and states are counted down to −12 eV, or −17 for Y 4d. A shell may have gaps between its marks, so its centre is a mean and needn't be a level. Weight in a distant band can pull a mark far out, and the centre too.", "Densities of states are of both spins, and are converged to about 5%, except beside narrow peaks and in dips. Those at the Fermi level are averaged over about 0.1 eV, so beside a steep edge they take in its tail.", "The d shell of Y is wide enough to take in part of the neighbours' states, so its weight in the filled states and at the Fermi level can be too high."], "caution": "Some of these results are doubtful; see the notes after them.", "structure": {"cell": {"a": 4.053, "c": 9.184}, "sites": [["Y", "2a", 0, 0, 0], ["Pd", "2b", 0, 0, 0.5], ["Ag", "4d", 0, 0.5, 0.25]], "relaxed_in": "r²SCAN", "starting_structure": "a calculated one from the Alexandria database"}, "values": {"filled_shells": {"Y 4d": {"electrons_per_atom": 2.2, "centre_eV": -2.89, "lower_mark_eV": -5.8, "upper_mark_eV": -0.5}, "Pd 4d": {"electrons_per_atom": 9.4, "centre_eV": -3.31, "lower_mark_eV": -4.8, "upper_mark_eV": -2.5}, "Ag 4d": {"electrons_per_atom": 9.8, "centre_eV": -5.31, "lower_mark_eV": -6.2, "upper_mark_eV": -3.9}}, "states_at_the_fermi_level_per_eV_per_atom": 0.32, "mean_states_per_eV_per_atom_in_ranges_from_the_fermi_level": {"−1.5 to 0 eV": 0.29, "−0.3 to 0 eV": 0.3, "0 to 0.3 eV": 0.34, "0 to 1.5 eV": 0.42}, "shares_at_the_fermi_level_percent": {"Y 4d": 35, "Ag 4d": 7, "Pd 4d": 7, "the rest": 51}, "states_at_the_fermi_level_per_eV_per_atom_of_its_element": {"Y 4d": 0.45, "Pd 4d": 0.089, "Ag 4d": 0.046}}, "ground_state": {"method": "r²SCAN", "program": "our DFT code", "energy_above_hull_meV_per_atom": 13, "magnetic_order": "none"}, "notes_on_the_results": {"notes": ["Within 1.5 eV of the Fermi level the density of states, per eV and atom and averaged over about 0.1 eV, is highest (0.67) at the upper end of that range. Within 1.5 eV of the Fermi level it is lowest (0.25) at −0.35 eV.", "The rest of the states lies in shells that aren't named, such as most elements' outer s, or in no orbital, as between the atoms. At the Fermi level it is so large that the named shells are a poor description. Most metals' empty p shells aren't projected on, so their neighbours' counts and shares take in part of that weight."]}, "run_times": {"this_property": ["Our DFT code, r²SCAN single point with density of states (4 atoms, 10×10×10 k-mesh, 18×18×18 k-mesh for the density of states): 31 s on 4 vCPUs (AMD EPYC)."]}}